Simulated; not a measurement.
{"formula": "Mg3MnO4", "space_group": "Cmmm", "property": "effective masses", "method": {"name": "r²SCAN+U without spin–orbit coupling or phonons, as the bare bands' conductivity masses, averaged over each edge's carriers at 300 K", "program": "The DFT code and BoltzTraP2 26.3.1", "known_error": "We have no test on magnets, whose masses depend strongly on the functional and the U."}, "notes": ["A carrier's mass is the harmonic mean over directions.", "The distance to the next band is the least at one k-point, among the states within 0.1 eV of the edge.", "The moments are held in their order, which a real crystal may have lost at 300 K. Another order, even of nearly the same energy, can halve or double a heavy mass.", "Values are capped at 50 mₑ. A heavier mass is only rough, and the interpolation's noise can make it far too light.", "These masses can depend strongly on the U, and with the same U two codes differed by a quarter in one of our tests. Real carriers in such a crystal may hop as small polarons, which are left out.", "The remaining notes are on the crystal's structure and ground state.", "In our tests on oxides of divalent Mn or Ni, the gap in r²SCAN with a U was mostly too narrow, by up to 1.8 eV.", "r²SCAN+U can choose the wrong magnetic order, or give one to a crystal that really has none."], "values": {"electron_mass_mₑ": 0.36, "electron_density_of_states_mass_mₑ": 0.36, "effective_density_of_conduction_states_at_300_K_per_cm3": 5.3e+18, "distance_to_the_next_conduction_band_of_its_spin_eV": 1.33, "hole_mass_mₑ": 2.6, "hole_masses_by_direction_mₑ": {"along a": 1.5, "along c": 2.1, "along b": "over 50"}, "hole_density_of_states_mass_mₑ": 6.6, "effective_density_of_valence_states_at_300_K_per_cm3": 4.3e+20, "distance_to_the_next_valence_band_of_its_spin_eV": 0.22}, "structure": {"cell": {"a": 6.057, "b": 8.551, "c": 3.013}, "sites": [["Mg", "2a", 0, 0, 0], ["Mg", "4f", 0.25, 0.25, 0.5], ["Mn", "2b", 0.5, 0, 0], ["O", "4h", 0.239, 0, 0.5], ["O", "4i", 0, 0.2453, 0]], "relaxed_in": "r²SCAN+U (U = 1.7 eV on Mn)", "starting_structure": "a calculated one from the Alexandria database"}, "ground_state": {"method": "r²SCAN+U", "program": "dft", "energy_above_hull_meV_per_atom": 21, "magnetic_order": "antiferromagnetic"}, "notes_on_the_results": {"notes": ["Holes: 1.50 mₑ along a, 2.11 along c and over 1800 along b, with a harmonic mean of 2.63. Their density-of-states mass, with all bands and valleys, is 6.61 mₑ. At the edge's own wavevector, the next band of its spin lies 0.36 eV lower. Among the states within 0.1 eV of the edge, that vertical distance falls to about 0.22 eV.", "The magnetic cell is twice as large as the crystal's primitive cell. That folds the bands, so the next band can be the same one, brought from another wavevector."]}, "run_times": {"this_property": ["r²SCAN+U single point with band energies, 7 runs (16 atoms, 216 k-points, spin-polarised): from 10 s (bands at 33 k-points) to 40 s (bands at 320 k-points) on 16 vCPUs (Intel Xeon), summing to 2.5 min.", "BoltzTraP2, band interpolation and Boltzmann transport (16 atoms, 6 bands, 430 irreducible k-points): 23 s on 4 vCPUs (AMD EPYC).", "Together these used 42 vCPU-minutes."]}}